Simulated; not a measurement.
{"material": "amorphous SiO₂/largely crystalline HfO₂ with an oxide layer of 50% Ga and 50% In, at 10.9×10¹⁴ cations/cm²", "family": "thinner and thicker dipole layers between amorphous silica and largely crystalline hafnia", "design": {"dopant": "In", "codopant": "Ga", "share": 50, "cations": 12}, "added_cations_1e14_per_cm2": {"Ga": 5.44, "In": 5.44}, "method": "Learned potentials made this structure. NEP89 quenched the two films, and PET-MAD relaxed them, and then, with every mass set to 25 u, melted the middle of the stack at 5000 K, held it at 3200 K for 4.5 ps, cooled it to 1400 K in 9 ps and then to 100 K, and relaxed it. r²SCAN at 500 eV (PAW, Γ point, dipole correction) then relaxed it for up to 12 steps, towards 0.12 eV/Å. Atoms tagged 0 stayed where the potentials put them, and those tagged 2 moved as one body. The undoped stacks' and crystalline oxides' values were calculated beforehand in the DFT code, with the same PAW files. A threshold shift is the vacuum step of a blank, which is the same stack with a layer of HfO₂, less this stack's. The blank's layer has as many cations as this one. What HSE06 adds to the blank is taken from a blank with eight. No cell was tested for whether bonds still join the silica to the hafnia.", "check_against_measurements": "At this dose the method failed its check. With La, Al and Y, mean shifts from the blank were 0.37 V off, where predicting no shift gives 0.29, though the three came out in the measured order. From the stack with no layer, which wasn't the check's zero, they were 0.20 V off. The measured values were interpolated or scaled from other doses, and the other elements and quantities are unchecked at this one. No measured shift was compared for Ga. No measured shift was compared for In.", "limits": "There is no silicon channel, gate metal or fixed charge, and the layer was put at the interface by hand. The potentials have no explicit long-range electrostatics. PET-MAD's energies favour large dipoles more than r²SCAN's do, so it probably exaggerates differences between layers. The slab's free faces can set its gap. The melt's height is fixed by an assumed volume for each oxide, which the added thickness mostly repeats.", "note": "This is one small glass. Its step scatters from glass to glass by 0.6 to 1.2 V, depending on the layer, so only the mean of many is a prediction. A state's shares are as the DFT code divides it among the atoms, and another division would give other shares.", "zero_of_the_shifts": "The blank only adds HfO₂ to HfO₂, which should shift nothing, yet its vacuum step lies 0.41 ± 0.05 V from that of the stack with no layer, for an unknown cause. So the zero of these shifts is unsure by about that much, and those from the blank were mostly more negative than the measured ones. This layer's mean shift is negative from the blank and positive from the stack with no layer, so the calculation doesn't show which way it moves a threshold.", "threshold_shift_of_all_cells_V": {"mean": -0.045, "standard_error": 0.074, "cells": 126, "mean_from_the_stack_with_no_layer": 0.359}, "r2SCAN": {"vacuum_step_hafnia_less_silica_eV": -1.618, "slab_gap_eV": 3.096, "highest_filled_state_shares": {"Si": 0.0, "O": 0.94, "Hf": 0.02, "Ga": 0.01, "In": 0.03}, "lowest_empty_state_shares": {"Si": 0.01, "O": 0.59, "Hf": 0.06, "Ga": 0.07, "In": 0.26}, "threshold_shift_V": -0.04, "largest_force_left_eV_per_angstrom": 0.311, "dopants": {"Ga": {"effective_coordination_number": 4.14, "oxygen_bond_angstrom": 1.871, "share_of_its_oxygens_on_Si": 0.18, "share_of_its_oxygens_on_Hf": 0.68}, "In": {"effective_coordination_number": 4.87, "oxygen_bond_angstrom": 2.129, "share_of_its_oxygens_on_Si": 0.08, "share_of_its_oxygens_on_Hf": 0.81}}, "Si_O_Si_bridges": 46, "oxygens_on_one_Si": 4, "O_O_bonds": 0}, "structure_from_the_learned_potentials": {"cell_angstrom": [10.5, 10.5, 30.0], "elements": "Si O Si Si Si O O O O Si O O Si O O O O O Si O O Si O O Si Si O Si O Si O O O O Si O O Si O Si O O O Si Si O Si Si Si O Si O O O Si O O O O O O O O Si O O O O O Si O O Hf O Hf O O O O O O Hf O O O Hf Hf O Hf O O Hf Hf Hf O O Hf O Hf O O Hf Hf Hf O Hf O O O Hf O O Hf Hf Hf O O O O O O Hf O O Hf O O O O O O O O O O Hf O O Hf Hf O O O O O O O O O O Ga Ga In O In Ga O In O Ga O O In O In In O O O O O Ga Ga O", "tags": "000010011100010000011100110110011101101110000110110000111001101111001000221212122212212122222111211121122122221122122121122111222221111112111111111111111111111111111111111111", "positions_angstrom": [[8.664, 9.329, 6.279], [10.185, 8.838, 6.218], [7.684, 6.596, 6.132], [7.259, 2.282, 8.558], [7.803, 8.842, 11.681], [2.057, 10.131, 6.2], [5.978, 1.662, 7.764], [2.265, 6.028, 11.358], [4.353, 7.503, 11.941], [2.753, 2.349, 9.154], [9.453, 3.037, 5.285], [3.985, 9.291, 7.675], [4.941, 5.082, 6.305], [10.125, 10.161, 9.662], [10.035, 4.465, 7.534], [1.264, 8.725, 8.264], [8.048, 9.364, 7.799], [1.68, 3.224, 8.332], [7.469, 8.053, 8.599], [1.631, 8.627, 13.376], [3.519, 7.348, 9.469], [2.125, 9.833, 12.469], [6.226, 5.941, 5.789], [8.746, 0.332, 5.669], [5.176, 4.35, 9.252], [3.73, 6.491, 10.836], [8.416, 2.32, 7.443], [9.171, 0.686, 10.514], [4.132, 3.138, 9.349], [5.539, 1.998, 6.219], [4.389, 0.881, 5.948], [10.309, 5.853, 12.468], [0.221, 7.576, 10.417], [7.919, 1.358, 9.723], [3.386, 0.126, 6.99], [2.168, 2.001, 10.602], [0.384, 4.994, 9.944], [2.026, 5.938, 6.153], [8.552, 10.264, 11.689], [4.823, 9.056, 11.79], [6.682, 3.687, 9.202], [6.88, 1.986, 5.296], [7.811, 8.13, 5.531], [4.512, 8.522, 8.977], [0.859, 4.606, 8.448], [10.082, 1.856, 11.152], [1.064, 2.077, 11.792], [1.22, 8.806, 6.642], [0.673, 6.152, 11.039], [4.815, 5.316, 10.523], [9.922, 4.499, 5.906], [8.8, 5.603, 5.51], [1.813, 5.718, 7.754], [5.887, 7.891, 8.458], [8.91, 6.425, 13.342], [1.166, 3.448, 12.585], [3.796, 10.042, 12.594], [4.932, 5.23, 7.909], [3.539, 5.602, 5.687], [1.879, 9.487, 10.868], [1.443, 0.792, 12.745], [0.9, 5.006, 5.389], [4.813, 9.503, 10.229], [0.762, 8.996, 9.785], [7.784, 8.19, 10.18], [6.335, 9.139, 12.319], [4.967, 3.49, 5.995], [1.839, 7.519, 5.9], [5.767, 8.893, 16.971], [8.409, 1.913, 5.872], [7.998, 6.759, 7.747], [3.024, 1.074, 8.233], [6.222, 5.229, 23.189], [7.334, 3.479, 22.898], [4.77, 10.358, 20.469], [10.055, 10.477, 22.701], [0.66, 5.173, 20.995], [7.665, 1.73, 24.712], [2.843, 0.308, 15.069], [4.856, 1.727, 24.664], [10.054, 3.472, 22.697], [3.558, 10.476, 24.287], [7.812, 3.146, 15.723], [2.086, 10.476, 22.895], [7.336, 10.481, 22.899], [9.803, 6.812, 20.537], [0.97, 1.726, 23.178], [5.701, 5.291, 21.008], [0.972, 8.726, 23.18], [2.414, 8.727, 24.71], [2.413, 1.729, 24.704], [8.81, 3.476, 24.285], [0.972, 5.225, 23.179], [9.948, 3.433, 20.588], [8.147, 10.212, 16.728], [8.343, 2.174, 18.124], [6.223, 8.731, 23.187], [3.11, 3.894, 19.716], [7.228, 5.414, 18.88], [9.073, 5.08, 17.701], [4.806, 10.479, 22.704], [4.784, 7.164, 20.614], [1.835, 5.275, 18.986], [8.809, 10.479, 24.287], [7.667, 5.228, 24.715], [9.565, 3.27, 16.849], [10.108, 1.727, 24.657], [4.856, 5.228, 24.663], [2.084, 6.976, 22.897], [6.22, 1.73, 23.188], [0.578, 6.994, 19.035], [3.082, 6.67, 19.701], [3.559, 6.976, 24.289], [3.556, 3.476, 24.288], [10.063, 0.082, 20.591], [10.053, 6.975, 22.697], [4.856, 8.726, 24.66], [3.736, 9.646, 18.722], [2.413, 5.226, 24.709], [8.886, 9.832, 19.234], [8.775, 1.753, 20.686], [8.812, 6.977, 24.288], [7.666, 8.733, 24.714], [0.803, 1.756, 21.011], [4.818, 3.373, 20.579], [6.272, 3.523, 19.146], [4.805, 6.977, 22.704], [10.108, 5.225, 24.654], [4.805, 3.477, 22.705], [2.085, 3.478, 22.892], [10.108, 8.722, 24.656], [8.069, 7.219, 19.609], [0.38, 8.68, 21.063], [6.078, 8.741, 20.979], [6.054, 1.714, 21.095], [7.295, 8.861, 18.331], [3.475, 8.158, 15.955], [7.334, 6.98, 22.904], [10.061, 9.871, 17.282], [3.998, 10.046, 16.749], [3.684, 1.547, 20.454], [5.692, 6.861, 18.776], [0.881, 10.392, 18.987], [0.502, 3.425, 18.781], [7.71, 5.39, 13.321], [2.675, 3.053, 15.068], [2.553, 5.299, 17.219], [0.838, 8.857, 16.245], [8.578, 7.829, 12.643], [8.938, 8.066, 17.326], [8.8, 6.486, 16.468], [1.811, 1.615, 15.927], [5.072, 6.927, 16.649], [9.532, 6.624, 14.816], [4.181, 1.678, 14.223], [7.25, 1.763, 19.583], [1.957, 5.968, 14.53], [6.485, 4.277, 14.521], [6.314, 0.219, 18.967], [3.031, 4.802, 15.554], [5.243, 0.945, 15.939], [8.636, 4.911, 20.375], [7.078, 1.395, 16.57], [3.504, 8.822, 21.068], [2.075, 1.88, 19.214], [2.049, 8.584, 19.561], [4.802, 5.266, 15.39], [0.084, 1.363, 16.522], [0.006, 3.984, 15.315], [2.858, 1.322, 17.431], [7.008, 6.015, 16.783], [0.768, 4.686, 13.846], [1.853, 7.886, 15.038], [5.527, 2.857, 13.427]]}, "structure_after_r2SCAN": {"cell_angstrom": [10.5, 10.5, 30.0], "elements": "Si O Si Si Si O O O O Si O O Si O O O O O Si O O Si O O Si Si O Si O Si O O O O Si O O Si O Si O O O Si Si O Si Si Si O Si O O O Si O O O O O O O O Si O O O O O Si O O Hf O Hf O O O O O O Hf O O O Hf Hf O Hf O O Hf Hf Hf O O Hf O Hf O O Hf Hf Hf O Hf O O O Hf O O Hf Hf Hf O O O O O O Hf O O Hf O O O O O O O O O O Hf O O Hf Hf O O O O O O O O O O Ga Ga In O In Ga O In O Ga O O In O In In O O O O O Ga Ga O", "tags": "000010011100010000011100110110011101101110000110110000111001101111001000221212122212212122222111211121122122221122122121122111222221111112111111111111111111111111111111111111", "positions_angstrom": [[8.664, 9.329, 6.279], [10.185, 8.838, 6.218], [7.684, 6.596, 6.132], [7.259, 2.282, 8.558], [7.864, 8.788, 11.698], [2.057, 10.131, 6.2], [5.978, 1.662, 7.764], [2.312, 5.998, 11.304], [4.381, 7.516, 11.917], [2.752, 2.354, 9.162], [9.453, 3.037, 5.285], [3.985, 9.291, 7.675], [4.941, 5.082, 6.305], [10.108, 10.169, 9.617], [10.035, 4.465, 7.534], [1.264, 8.725, 8.264], [8.048, 9.364, 7.799], [1.68, 3.224, 8.332], [7.469, 8.053, 8.599], [1.738, 8.532, 13.163], [3.524, 7.358, 9.471], [2.182, 9.842, 12.383], [6.226, 5.941, 5.789], [8.746, 0.332, 5.669], [5.189, 4.345, 9.243], [3.771, 6.486, 10.82], [8.416, 2.32, 7.443], [9.165, 0.67, 10.502], [4.138, 3.138, 9.35], [5.539, 1.998, 6.219], [4.389, 0.881, 5.948], [10.336, 5.845, 12.279], [0.279, 7.619, 10.396], [7.906, 1.343, 9.724], [3.386, 0.126, 6.99], [2.171, 2.07, 10.636], [0.39, 5.007, 9.916], [2.026, 5.938, 6.153], [8.605, 10.214, 11.687], [4.902, 9.043, 11.74], [6.694, 3.69, 9.19], [6.88, 1.986, 5.296], [7.811, 8.13, 5.531], [4.512, 8.522, 8.977], [0.859, 4.606, 8.448], [10.085, 1.824, 11.14], [1.044, 2.08, 11.818], [1.22, 8.806, 6.642], [0.74, 6.18, 10.958], [4.86, 5.321, 10.515], [9.922, 4.499, 5.906], [8.8, 5.603, 5.51], [1.813, 5.718, 7.754], [5.887, 7.891, 8.458], [8.928, 6.245, 13.079], [1.008, 3.419, 12.665], [3.866, 10.094, 12.443], [4.932, 5.23, 7.909], [3.539, 5.602, 5.687], [1.919, 9.588, 10.771], [1.469, 0.769, 12.735], [0.9, 5.006, 5.389], [4.895, 9.505, 10.194], [0.772, 9.042, 9.759], [7.813, 8.145, 10.19], [6.392, 9.103, 12.322], [4.967, 3.49, 5.995], [1.839, 7.519, 5.9], [6.013, 8.419, 16.598], [8.409, 1.913, 5.872], [7.998, 6.759, 7.747], [3.024, 1.074, 8.233], [6.438, 4.774, 22.803], [7.549, 3.024, 22.513], [4.984, 9.921, 20.105], [10.271, 10.022, 22.315], [0.894, 4.73, 20.6], [7.88, 1.275, 24.327], [3.086, -0.039, 14.827], [5.071, 1.272, 24.279], [10.27, 3.017, 22.311], [3.773, 10.022, 23.902], [8.317, 2.897, 15.183], [2.301, 10.021, 22.51], [7.551, 10.026, 22.513], [10.044, 6.351, 20.13], [1.186, 1.271, 22.792], [5.936, 4.845, 20.601], [1.188, 8.272, 22.794], [2.629, 8.273, 24.324], [2.628, 1.274, 24.318], [9.025, 3.022, 23.9], [1.188, 4.77, 22.793], [10.155, 3.027, 20.235], [8.42, 9.829, 16.17], [8.476, 1.709, 17.601], [6.438, 8.276, 22.801], [3.332, 3.452, 19.31], [7.363, 4.98, 18.636], [9.208, 4.623, 17.506], [5.022, 10.024, 22.319], [4.95, 6.738, 20.261], [2.126, 4.853, 18.508], [9.025, 10.024, 23.902], [7.882, 4.773, 24.329], [9.864, 2.871, 16.619], [10.323, 1.273, 24.271], [5.072, 4.773, 24.277], [2.3, 6.522, 22.511], [6.435, 1.275, 22.802], [0.794, 6.504, 18.59], [3.226, 6.206, 19.425], [3.774, 6.521, 23.903], [3.771, 3.022, 23.902], [10.248, -0.34, 20.194], [10.268, 6.521, 22.311], [5.072, 8.271, 24.274], [3.941, 9.211, 18.357], [2.628, 4.772, 24.323], [9.108, 9.448, 18.769], [8.982, 1.342, 20.181], [9.028, 6.522, 23.902], [7.882, 8.278, 24.328], [0.992, 1.319, 20.648], [5.035, 2.907, 20.199], [6.477, 3.059, 18.77], [5.02, 6.522, 22.318], [10.323, 4.77, 24.268], [5.02, 3.022, 22.319], [2.3, 3.024, 22.506], [10.324, 8.267, 24.27], [8.296, 6.802, 19.235], [0.57, 8.228, 20.644], [6.264, 8.293, 20.637], [6.288, 1.262, 20.698], [7.493, 8.416, 17.941], [3.778, 7.889, 15.549], [7.55, 6.525, 22.518], [10.255, 9.531, 16.888], [4.32, 9.7, 16.42], [3.891, 1.109, 20.145], [5.87, 6.468, 18.454], [1.096, 10.021, 18.631], [0.721, 3.012, 18.424], [7.678, 5.303, 12.897], [3.05, 2.705, 14.744], [3.222, 5.124, 16.887], [1.107, 8.459, 16.033], [8.625, 7.787, 12.712], [9.094, 7.661, 16.883], [8.929, 5.992, 16.268], [2.118, 1.325, 15.639], [5.176, 6.461, 16.332], [9.633, 5.931, 14.549], [4.48, 1.316, 13.929], [7.43, 1.308, 19.08], [2.128, 5.803, 14.307], [6.741, 4.0, 14.174], [6.502, -0.279, 18.612], [3.249, 4.494, 15.137], [5.583, 0.547, 15.586], [8.826, 4.494, 20.101], [7.511, 1.062, 15.76], [3.682, 8.394, 20.68], [2.295, 1.435, 18.888], [2.235, 8.16, 19.139], [5.001, 4.997, 14.805], [0.369, 1.006, 16.173], [0.657, 3.829, 15.511], [3.185, 1.016, 17.128], [7.133, 5.505, 16.503], [0.68, 4.703, 13.919], [2.141, 7.677, 14.739], [6.044, 2.326, 13.258]]}, "run_times": ["melt and quench of 2 cells with the learned potential PET-MAD, 64 runs (174 atoms): 2,272 to 5,808 s each on 4 vCPUs (AMD EPYC, Intel Xeon).", "r²SCAN relaxation, 127 runs (174 atoms): 98 to 1,355 s each on 16 vCPUs (AMD EPYC, Intel Xeon).", "HSE06 single point, 4 runs (174 atoms): 565 to 763 s each on 16 vCPUs (AMD EPYC)."]}